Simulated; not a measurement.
{"formula": "YAgPuS4", "space_group": "Imma", "property": "magnetic ground state among collinear orders", "method": {"name": "r²SCAN+rVV10", "program": "dft", "known_error": "On compounds of Ce, Yb and the actinides in our tests, it told rightly whether a magnet has a net moment or is an antiferromagnet in 29 of 41, and gave moments to 30 of 43 that have no magnetic order."}, "notes": ["The moments are spins alone, and a site's is that within a sphere whose radius is about 0.4 of its atom's shortest bond.", "A label such as S1 counts that element's sites, in the structure's order.", "A partly filled 5f shell has several states in r²SCAN, and a calculation can end in one that is up to 0.1 eV per atom above the lowest, with another gap and another ranking of the magnetic orders.", "The moments on plutonium are the spins alone, without the orbital moment, which opposes the spin and is usually as large or larger. The real moments on plutonium, and their order, may be quite different, or they may vanish. With five 5f electrons plutonium's real moment is about 1 μB at most, and with six it is zero, so a larger spin here doesn't mean a larger real moment.", "The fillings of the 5f orbitals in these states weren't compared, so some of the difference between them may not be a coupling of the spins.", "r²SCAN puts the filled 5f levels of plutonium too high and the empty ones too low, so the real gap may be much wider than r²SCAN's."], "caution": "Some of these results are doubtful; see the notes after them.", "values": {"magnetic_order": "antiferromagnetic", "kind_of_order_is_decided_in_this_method": true, "net_moment_μB_per_formula_unit": 0.0, "site_moments_μB": {"Pu": [4.01, -4.01], "S1": [0.04, -0.04], "S2": [0.07, -0.07]}, "with_spin_orbit": {"sizes_of_spin_moments_μB": {"Pu": 3.8}}, "without_it_on_the_same_k_points": {"sizes_of_spin_moments_μB": {"Pu": 4.01}}, "list_of_orders": [{"order": "the ground state's order (spins opposed in none of the Pu–Pu pairs at 4.04 Å and half at 6.79 Å)", "energy_meV_per_magnetic_atom": -178}, {"order": "spins opposed in half of the Pu–Pu pairs at 4.04 Å and half at 6.79 Å", "energy_meV_per_magnetic_atom": -176}, {"order": "spins opposed in all of the Pu–Pu pairs at 4.04 Å and none at 6.79 Å", "energy_meV_per_magnetic_atom": -174}, {"order": "spins opposed in all of the Pu–Pu pairs at 4.04 Å and half at 6.79 Å", "energy_meV_per_magnetic_atom": -174}, {"order": "parallel spins", "energy_meV_per_magnetic_atom": 0}]}, "structure": {"cell": {"a": 7.784, "b": 8.076, "c": 11.14}, "sites": [["Ag", "4e", 0, 0.25, 0.6332], ["Y", "4c", 0.25, 0.25, 0.25], ["Pu", "4a", 0, 0, 0], ["S", "8h", 0, 0.0157, 0.2404], ["S", "8i", 0.2319, 0.25, 0.0054]], "relaxed_in": "r²SCAN+rVV10", "starting_structure": "a calculated one from the Alexandria database"}, "ground_state": {"method": "r²SCAN+rVV10", "program": "dft", "energy_above_hull_meV_per_atom": 50}, "notes_on_the_results": {"notes": ["The values with spin–orbit coupling rest on a further run, with no atom moved and the spins started along c. All the others leave it out. A first run with the coupling lost most or all of the spin moments, or their order, so the values with it are from a repeat, which started from larger moments and ended lower in energy. A small change in an actinide's spin doesn't show that the coupling matters little.", "By their coarse meshes of k-points, the list's energies can be several meV off.", "Spins are parallel out to 4.04 Å, and opposed in half of the Pu–Pu pairs at 6.80 Å and in all at 7.78 Å. The spins form alternating (101) layers, 6.4 Å apart.", "This is the lowest state found from seven collinear starts. The list's distances and energies, per Pu, are from rougher runs with fewer k-points, on the structure relaxed from parallel spins. With the two compared states relaxed and with the full k-points, this state lies 179 meV per Pu below parallel spins. The list leaves out further states, from −78 up. In the list, the state at 0 is a metal.", "The ground state's band edges weren't searched for again with spin–orbit coupling, so its gap with that may be too wide."]}}